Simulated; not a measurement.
{"formula": "Ba2SiO4", "space_group": "Pnma", "property": "band gap under pressure", "method": {"name": "r²SCAN, from cells of slightly less and more volume with the shape and atoms relaxed, at 0 K", "program": "dft", "known_error": "In our tests of r²SCAN on nine mostly stiff crystals without moments, the gap's dE/d ln V was on average 1.0 eV from the measured one and its dE/dP 7 meV per GPa, though a soft crystal's error per GPa can be many times that."}, "notes": ["The remaining notes are on the crystal's structure and ground state.", "The gap in r²SCAN is typically 20 to 30% too narrow, by our tests."], "structure": {"cell": {"a": 7.521, "b": 5.802, "c": 10.257}, "sites": [["Ba", "4c", 0.0086, 0.25, 0.1943], ["Ba", "4c", 0.339, 0.25, 0.9155], ["Si", "4c", 0.272, 0.25, 0.5794], ["O", "4c", 0.1941, 0.25, 0.4291], ["O", "4c", 0.4885, 0.25, 0.584], ["O", "8d", 0.1928, 0.0189, 0.6498]], "relaxed_in": "r²SCAN", "starting_structure": "a guess, made by putting other elements into another crystal's structure, and relaxing or resizing it with learned potentials"}, "values": {"gap_slope_with_pressure_meV_per_GPa": 39.9, "gap_slope_with_log_volume_eV": -3.16, "least_direct_gap_slope_with_log_volume_eV": -3.19, "hydrostatic_bulk_modulus_GPa": 79.1}, "ground_state": {"method": "r²SCAN", "program": "dft", "energy_above_hull_meV_per_atom": 0, "band_gap_eV": 5.4, "magnetic_order": "none"}, "notes_on_the_results": {"notes": ["With 2% less and more volume (steps of 0.02 in ln V), and the shape and atoms relaxed, the pressure changes by +1.67 and −1.50 GPa, which is a bulk modulus of 79.1 GPa. Each 1% of volume changes a by 0.22%, b by 0.36% and c by 0.42%.", "The r²SCAN gap changes by +64 meV when squeezed and by −63 meV when stretched, so dE/d ln V is −3.16 eV and dE/dP is 39.9 meV per GPa.", "The least direct gap changes by +65 meV when squeezed and by −63 meV when stretched, so its dE/d ln V is −3.19 eV and its dE/dP is 40.4 meV per GPa.", "The remaining notes are on the crystal's structure and ground state.", "The crystal's relaxation began in space group P2_1/c with 28 atoms in the primitive cell, and ended within 0.03 Å of the higher symmetry of space group Pnma."]}, "run_times": {"this_property": ["r²SCAN relaxation in a fixed cell, 7 runs (28 atoms, 90 k-points): from 16 s (1 step) to 41 s (5 steps) on 16 vCPUs (AMD EPYC), summing to 3.5 min.", "r²SCAN single point with band energies, 3 runs (28 atoms, 24 k-points): from 13 s (bands at 28 k-points) to 19 s (bands at 62 k-points) on 16 vCPUs (AMD EPYC), summing to 50 s.", "Together these used 69 vCPU-minutes."]}}